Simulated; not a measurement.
{"formula": "ScAlF6", "space_group": "R-3", "property": "refractive index and optical absorption", "method": {"name": "r²SCAN by independent particles, moved to HSE06's gap, without excitons, local fields, phonons or spin–orbit coupling", "program": "dft", "known_error": "In our tests on 54 crystals with direct gaps over 1.2 eV, it missed the refractive index measured below the gap by 3% on average, while Abbe numbers were about a quarter too high, and absorption near the edge was often only half the measured."}, "notes": ["The onsets rest on HSE06's gap, which is too narrow in such halides, and leave out excitons, which lower a real edge and so take back part of that error. In our tests on five, that gap lay from 1.5 eV under the measured edge of absorption to 0.3 above it.", "The remaining notes are on the crystal's structure and ground state.", "The gap of a halide in r²SCAN is typically 25 to 35% too narrow, by our tests."], "values": {"refractive_index_at_long_wavelengths": 1.41, "electronic_permittivity": 1.98, "refractive_index_at_589_nm": 1.41, "birefringence_at_long_wavelengths": 0.0, "birefringence_at_589_nm": 0.0, "abbe_number": 96, "onset_of_direct_absorption_at_1_per_μm_eV": 9.42, "onset_above_band_gap_eV": 0.01, "onset_of_direct_absorption_at_10_per_μm_eV": 9.49, "direct_absorption_at_589_nm_per_μm": 0, "efficiency_of_an_ideal_solar_cell_0.5_μm_thick_by_direct_absorption_percent": 0.0}, "structure": {"cell": {"a": 5.223, "c": 13.234}, "sites": [["Sc", "3a", 0, 0, 0], ["Al", "3b", 0, 0, 0.5], ["F", "18f", 0.0195, 0.4344, 0.2454]], "relaxed_in": "r²SCAN", "starting_structure": "a calculated one from the Alexandria database"}, "ground_state": {"method": "r²SCAN", "program": "dft", "energy_above_hull_meV_per_atom": 0, "magnetic_order": "none"}, "notes_on_the_results": {"notes": ["Every transition is moved up by 1.89 eV, which makes the least direct gap 9.41 eV, as in HSE06. That is also its band gap.", "The transition across r²SCAN's least direct gap, at Γ, is forbidden or nearly so: its Kane energy 2|p|²/m is under 0.01 eV. The first transition at that point whose mean Kane energy is 1 eV or more lies 0.51 eV higher. But absorption is strong just above that gap, so the transition across the least direct gap doesn't describe the edge.", "Up to 16 eV, the mean ε₂, smoothed, has peaks of 2.6 at 10.0 eV, 1.8 at 12.2 eV and 2.3 at 13.5 eV."]}, "run_times": {"this_property": ["HSE06 single point (8 atoms, 4×4×4 k-mesh): 5 s on 16 vCPUs (AMD EPYC).", "r²SCAN single point with independent-particle optics, 2 runs (8 atoms, 162 k-points): 7 s (1 k-point for the optics, 25 empty bands) and 2.0 min (34 empty bands) on 4 vCPUs (AMD EPYC).", "Together these used 9.7 vCPU-minutes."]}}